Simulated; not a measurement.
{"property": "migration barrier, by several methods", "host": "Si2N2O", "host_structure": "orthorhombic", "defect": "interstitial F", "charge": -1, "unpaired_electrons": 0, "definition": "The highest point of the lowest path that was found on which the guest can travel without end in at least one direction, counted from the defect's lowest form (a form is a relaxed local minimum), at a fixed charge and spin. As for diffusion in equilibrium, the path needn't pass through that form, though a guest that starts there has to get out of it first. The guest may take a host atom's site while that atom stays beside it (within 3.3 Å for the lowest form, unless the path has a lower one, and about 4.7 Å on the way, or 0.3 Å more in the larger cell). It leaves out the energy to form the defect, and any trapping at others. That path is r²SCAN's, for travel along [0 0 1]. A rough first look in r²SCAN tried the charges +1 and −1. This one was taken as the lowest of those over part of the gap. It needn't be the stable one at a given Fermi level.", "in_every_method": "The structures are r²SCAN's, in fixed supercells on the host's r²SCAN lattice, and the other methods' values are at those. A method shares the doubts of those that it builds on. There is no zero-point, thermal or spin–orbit term, and the two functionals have no added dispersion term. The values are for supercells with no spin polarisation, and a state with opposite moments on two parts of the defect can be lower. A charged cell has a uniform background, and no correction, which would nearly cancel in a barrier.", "check_against_measurements": "The only measured barriers of interstitials in oxides were of H, Li and He in TiO₂, SnO₂ and In₂O₃. The methods agreed far better with each other than with those. The search can miss a lower form or path, which no later method would mend, and a measured barrier can include trapping or be along a harder direction.", "methods": [{"method": "r²SCAN", "program": "dft", "how": "Plane-wave PAW DFT, on the host's r²SCAN lattice, with the supercell fixed and all atoms free. Forms were relaxed from many starts and joined by climbing-image elastic bands, in r²SCAN at 420 eV, in 80 sites with one mean-value k-point. The search then went on from its low forms and hops in 240 sites with the Γ point. In all it took 139 relaxations and 95 bands in r²SCAN. r²SCAN's barrier is from single points on the deciding structures, at 520 eV with one mean-value k-point. Those runs were made earlier, and aren't among the times below.", "known_error": "It missed 5 measured barriers in oxides by 0.42 eV on average (at worst 1.16 too low).", "barrier_eV": 0.97}, {"method": "HSE06", "program": "dft", "how": "r²SCAN's value, plus the change from r²SCAN to HSE06 in self-consistent single points, in 80 sites at 520 eV with one mean-value k-point.", "known_error": "It missed 5 measured barriers in oxides by 0.44 eV on average (at worst 1.17 too low).", "barrier_eV": 0.95}, {"method": "RPA+ on r²SCAN's orbitals", "program": "dft", "how": "r²SCAN's value, plus the change from r²SCAN to exact exchange with random-phase correlation and a local short-range correction, evaluated once on r²SCAN's orbitals. That is for the whole cell of 80 sites at 500 eV, without the cores' correlation, at the one k-point (½, ½, 0).", "known_error": "It missed 5 measured barriers in oxides by 0.47 eV on average (at worst 1.16 too low). Another k-point moved its change by up to 0.24 eV in a test with a small gap, and by 0.03 or less in four others.", "barrier_eV": 1.0, "each_run_with_its_scf": ["8.7 minutes on 32 vCPUs, with 16 GiB", "9.2 minutes on 32 vCPUs, with 16 GiB"]}, {"method": "RPA+ on HSE06's orbitals", "program": "dft", "how": "HSE06's value, plus the change from HSE06 to exact exchange with random-phase correlation and a local short-range correction, evaluated once on HSE06's orbitals. That is for the whole cell of 80 sites at 500 eV, without the cores' correlation, at the one k-point (½, ½, 0).", "known_error": "It missed 5 measured barriers in oxides by 0.47 eV on average (at worst 1.16 too low). Other k-points moved its change by up to 0.05 eV in five hops in Si and Ge.", "barrier_eV": 1.01, "each_run_with_its_scf": ["9.3 minutes on 32 vCPUs, with 24 GiB", "8.0 minutes on 32 vCPUs, with 24 GiB"]}, {"method": "CCSD(T) embedded in RPA+", "program": "dft", "how": "The value in RPA+ on HSE06's orbitals, plus the change when coupled cluster with singles, doubles and perturbative triples replaces it for 32 electrons on and around 1 F, 2 O, 3 Si and 1 N, in the same cell and at the same k-point. It keeps about 8 to 11 virtual natural orbitals for each occupied one, with an MP2 correction for more. The rest of the crystal stays in RPA+.", "known_error": "It missed 5 measured barriers in oxides by 0.46 eV on average (at worst 1.13 too low). A larger region or more virtual orbitals moved it by up to 0.03 eV in five simple closed-shell hops.", "barrier_eV": 1.01, "each_run_with_its_scf_and_rpa": ["17.1 minutes on 32 vCPUs, with 24 GiB", "18.9 minutes on 32 vCPUs, with 24 GiB"]}], "warnings_in_those_runs": {"correlation_precision": "With these settings, the correlated method runs partly below double precision."}, "structures": {"about": "r²SCAN's places in the smaller cell, in Å, of the atoms near the change, at the minimum and then at the saddle, where like atoms are paired by nearness. The saddle needn't lie beside the minimum, so the arrows needn't show a single hop, and an atom's periodic image may be nearer to the guest than the place that is shown. A star marks CCSD(T)'s region.", "unit_cell_ang": [[8.884, 0.0, 0.0], [0.0, 5.501, 0.0], [0.0, 0.0, 4.856]], "supercell_ang": [[8.884, -5.501, 0.0], [8.884, 5.501, 0.0], [0.0, -5.501, 9.712]], "atoms": ["F* 0.00 0.00 0.00 → -0.05 -0.83 0.77", "O* 0.46 -2.00 1.58 → 0.58 -2.60 1.94", "Si* 2.04 -2.22 1.76 → 2.14 -2.37 1.83", "Si* -1.13 -2.26 1.79 → -0.96 -2.05 1.67", "Si* -0.86 1.39 -0.59 → -1.11 1.64 -0.66", "O* 0.59 1.78 -1.26 → 0.46 1.34 -0.95", "N* -2.10 -1.04 1.07 → -2.33 -1.01 1.07", "N -1.98 0.35 -1.43 → -2.05 0.41 -1.41", "N -1.43 1.74 1.05 → -1.48 1.80 1.01", "N -1.49 -2.40 3.46 → -1.42 -2.27 3.40", "N 2.46 -3.71 1.00 → 2.55 -3.80 0.96", "N -1.48 -3.77 1.02 → -1.55 -3.61 0.96", "N 2.43 -2.36 3.43 → 2.61 -2.47 3.48", "Si -2.33 -1.14 -0.64 → -2.45 -1.10 -0.64", "O 0.49 -4.21 3.95 → 0.50 -4.21 4.10", "N 2.93 -0.96 1.00 → 2.92 -1.05 1.04", "Si 2.11 1.71 -0.73 → 2.03 1.59 -0.65", "Si -2.37 0.51 1.79 → -2.43 0.55 1.77", "Si -1.08 -3.90 4.21 → -1.07 -3.78 4.17", "N -1.46 -2.42 -1.40 → -1.49 -2.32 -1.43", "Si 2.06 -3.86 4.19 → 2.08 -3.93 4.24", "N 2.41 1.80 0.96 → 2.41 1.71 1.02", "O 0.49 -4.23 -0.88 → 0.46 -4.17 -0.88", "Si 2.06 -3.87 -0.67 → 2.05 -3.91 -0.66"]}, "run_times": ["r²SCAN single point, in the DFT code, 2 runs (81 atoms): 9 to 11 s each on 16 vCPUs (AMD EPYC).", "HSE06 single point, in the DFT code, 2 runs (81 atoms): 28 to 29 s each on 16 vCPUs (AMD EPYC).", "RPA+ single point on r²SCAN's orbitals, in the DFT code, 2 runs (81 atoms): 523 to 556 s each on 32 vCPUs (AMD EPYC).", "RPA+ single point on HSE06's orbitals, in the DFT code, 2 runs (81 atoms): 478 to 562 s each on 32 vCPUs (AMD EPYC).", "CCSD(T) within RPA+ single point on HSE06's orbitals, in the DFT code, 2 runs (81 atoms): 1,025 to 1,139 s each on 32 vCPUs (AMD EPYC)."]}